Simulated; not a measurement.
{"material": "amorphous Ge₀.₆Al₀.₄O₁.₃₁N₀.₃₃ on 4H-SiC", "family": "amorphous insulators on GaN and silicon carbide", "design": {"channel": "4H-SiC", "host": "Ge", "guest": "Al", "share": 0.4, "nitrogen": 0.2}, "what": "one periodic stack of amorphous Ge₀.₆Al₀.₄O₁.₃₁N₀.₃₃ and 4H-SiC(0001), with two interfaces", "formula": "Al17C120Ge26H24N17O64Si120", "method": "Quenched from the melt with the learned potential PET-MAD, and partly relaxed in r²SCAN with the channel's inner planes held. The barriers use this stack's line-up, HSE06 edges for the channel, and dielectric-dependent PBE0 edges for the vibrating glass. The channel is two mirrored halves, whose backs are capped with hydrogen and face each other across a gap.", "check_against_measurements": {"summary": "Barriers for holes were compared with 18 photoemission values from three groups, mostly of simple oxides on GaN. A change of insulator within one group's values was 0.63 eV off, against 1.03 eV for predicting no change, but among the metal oxides alone it was hardly better than predicting no change. Barriers for electrons failed the same check (1.6 eV off, no better than no change), and oxynitrides, the interface's own dipole and the other properties are unchecked.", "properties": {"barrier for holes": {"bar": "missed, with an error in a change of 0.63 eV, where 0.5 was allowed and predicting no change gives 1.03", "least_change_taken_as_resolved": "0.65 eV"}}, "failed": {"barrier for electrons": "an error in a change of 1.63 eV, against a bar of 0.50 and 1.60 for predicting no change"}}, "known_limit": "Against 12 measured cases on GaN and SiC, ten of this method's conduction edges were within about 0.8 eV, as often high as low. MgO's was about 3 eV too low, and that of an oxide of Al and Ti 1.5 eV too high. So a change in the barrier for electrons between insulators was no better than predicting none.", "caveats": ["By our own rule, a cell is partly crystallised if its cations' strongest Bragg peak is over half a perfect crystal's. Glassy ones have 0.15 to 0.4 of it, and some lie between.", "The hybrid's gaps of these glasses can miss those of real films by about 2 eV either way. Silica's is 9.9 eV against a measured 8.9 (Afanas'ev and Stesmans, 2000), and MgO's barriers on GaN are 2.3 eV for holes and 0.1 for electrons, against a measured 1.2 and 2.8 (Supardan and colleagues, 2019)."], "quench_ps": 13.8, "partly_crystallised": false, "strongest_bragg_peak_of_the_cations": 0.26, "barriers_ev": {"electrons": 0.687, "holes": 1.692}, "r2scan_gap_at_one_k_point_ev": 1.968, "largest_force_left_ev_angstrom": 0.07, "structure_from_learned_potential": {"lattice_angstrom": [[9.228, 5.328, 0.0], [-9.228, 5.328, 0.0], [0.0, 0.0, 44.887]], "sites_fractional": [["Si", 0.9972, 0.502, 0.6099], ["Si", 0.1674, 0.8384, 0.612], ["Si", 0.0018, 0.0064, 0.6096], ["Si", 0.1659, 0.3389, 0.6103], ["Si", 0.3328, 0.6701, 0.6114], ["Si", 0.3338, 0.1747, 0.6125], ["Si", 0.5005, 0.5027, 0.6099], ["Si", 0.6672, 0.8356, 0.61], ["Si", 0.5057, 0.0046, 0.6104], ["Si", 0.6651, 0.3384, 0.6096], ["Si", 0.8344, 0.6712, 0.6098], ["Si", 0.8338, 0.1709, 0.6086], ["C", 0.1658, 0.6704, 0.5974], ["C", 0.3361, 0.0056, 0.5986], ["C", 0.1676, 0.1727, 0.5969], ["C", 0.3329, 0.5041, 0.5971], ["C", 0.4996, 0.835, 0.5966], ["C", 0.4986, 0.3357, 0.5962], ["C", 0.6667, 0.6698, 0.5964], ["C", 0.8341, 0.0031, 0.5962], ["C", 0.6673, 0.1715, 0.5955], ["C", 0.833, 0.5037, 0.5959], ["C", 0.0029, 0.8396, 0.5964], ["C", 0.0009, 0.3374, 0.5959], ["Si", 0.1665, 0.6676, 0.5549], ["Si", 0.3338, 0.0012, 0.5553], ["Si", 0.1671, 0.1678, 0.5545], ["Si", 0.3331, 0.5008, 0.5546], ["Si", 0.4995, 0.8332, 0.5545], ["Si", 0.4995, 0.3331, 0.5544], ["Si", 0.6665, 0.6672, 0.5544], ["Si", 0.8334, 0.0003, 0.5541], ["Si", 0.6663, 0.1674, 0.554], ["Si", 0.8333, 0.5006, 0.5542], ["Si", 0.0009, 0.8344, 0.5545], ["Si", 0.0003, 0.334, 0.554], ["C", 0.1667, 0.5, 0.5405], ["C", 0.3333, 0.8333, 0.5405], ["C", 0.1667, 1.0, 0.5405], ["C", 0.3333, 0.3333, 0.5405], ["C", 0.5, 0.6667, 0.5405], ["C", 0.5, 0.1667, 0.5405], ["C", 0.6667, 0.5, 0.5405], ["C", 0.8333, 0.8333, 0.5405], ["C", 0.6667, 1.0, 0.5405], ["C", 0.8333, 0.3333, 0.5405], ["C", 0.0, 0.6667, 0.5405], ["C", 0.0, 0.1667, 0.5405], ["Si", 0.1667, 0.5, 0.4983], ["Si", 0.3333, 0.8333, 0.4983], ["Si", 0.1667, 1.0, 0.4983], ["Si", 0.3333, 0.3333, 0.4983], ["Si", 0.5, 0.6667, 0.4983], ["Si", 0.5, 0.1667, 0.4983], ["Si", 0.6667, 0.5, 0.4983], ["Si", 0.8333, 0.8333, 0.4983], ["Si", 0.6667, 1.0, 0.4983], ["Si", 0.8333, 0.3333, 0.4983], ["Si", 0.0, 0.6667, 0.4983], ["Si", 0.0, 0.1667, 0.4983], ["C", 0.1667, 0.6667, 0.4843], ["C", 0.3333, 0.0, 0.4843], ["C", 0.1667, 0.1667, 0.4843], ["C", 0.3333, 0.5, 0.4843], ["C", 0.5, 0.8333, 0.4843], ["C", 0.5, 0.3333, 0.4843], ["C", 0.6667, 0.6667, 0.4843], ["C", 0.8333, 0.0, 0.4843], ["C", 0.6667, 0.1667, 0.4843], ["C", 0.8333, 0.5, 0.4843], ["C", 0.0, 0.8333, 0.4843], ["C", 0.0, 0.3333, 0.4843], ["Si", 0.1667, 0.6667, 0.4422], ["Si", 0.3333, 0.0, 0.4422], ["Si", 0.1667, 0.1667, 0.4422], ["Si", 0.3333, 0.5, 0.4422], ["Si", 0.5, 0.8333, 0.4422], ["Si", 0.5, 0.3333, 0.4422], ["Si", 0.6667, 0.6667, 0.4422], ["Si", 0.8333, 0.0, 0.4422], ["Si", 0.6667, 0.1667, 0.4422], ["Si", 0.8333, 0.5, 0.4422], ["Si", 0.0, 0.8333, 0.4422], ["Si", 0.0, 0.3333, 0.4422], ["C", 1.0, 0.5, 0.4283], ["C", 0.1667, 0.8333, 0.4283], ["C", 0.0, 0.0, 0.4283], ["C", 0.1667, 0.3333, 0.4283], ["C", 0.3333, 0.6667, 0.4283], ["C", 0.3333, 0.1667, 0.4283], ["C", 0.5, 0.5, 0.4283], ["C", 0.6667, 0.8333, 0.4283], ["C", 0.5, 1.0, 0.4283], ["C", 0.6667, 0.3333, 0.4283], ["C", 0.8333, 0.6667, 0.4283], ["C", 0.8333, 0.1667, 0.4283], ["Si", 1.0, 0.5, 0.3861], ["Si", 0.1667, 0.8333, 0.3861], ["Si", 0.0, 0.0, 0.3861], ["Si", 0.1667, 0.3333, 0.3861], ["Si", 0.3333, 0.6667, 0.3861], ["Si", 0.3333, 0.1667, 0.3861], ["Si", 0.5, 0.5, 0.3861], ["Si", 0.6667, 0.8333, 0.3861], ["Si", 0.5, 1.0, 0.3861], ["Si", 0.6667, 0.3333, 0.3861], ["Si", 0.8333, 0.6667, 0.3861], ["Si", 0.8333, 0.1667, 0.3861], ["C", 0.1667, 0.6667, 0.3721], ["C", 0.3333, 0.0, 0.3721], ["C", 0.1667, 0.1667, 0.3721], ["C", 0.3333, 0.5, 0.3721], ["C", 0.5, 0.8333, 0.3721], ["C", 0.5, 0.3333, 0.3721], ["C", 0.6667, 0.6667, 0.3721], ["C", 0.8333, 0.0, 0.3721], ["C", 0.6667, 0.1667, 0.3721], ["C", 0.8333, 0.5, 0.3721], ["C", 0.0, 0.8333, 0.3721], ["C", 0.0, 0.3333, 0.3721], ["H", 0.1667, 0.6667, 0.3483], ["H", 0.3333, 0.0, 0.3483], ["H", 0.1667, 0.1667, 0.3483], ["H", 0.3333, 0.5, 0.3483], ["H", 0.5, 0.8333, 0.3483], ["H", 0.5, 0.3333, 0.3483], ["H", 0.6667, 0.6667, 0.3483], ["H", 0.8333, 0.0, 0.3483], ["H", 0.6667, 0.1667, 0.3483], ["H", 0.8333, 0.5, 0.3483], ["H", 0.0, 0.8333, 0.3483], ["H", 0.0, 0.3333, 0.3483], ["Si", 0.007, 0.5048, 0.0002], ["Si", 0.1718, 0.8382, 0.0003], ["Si", 0.9957, 0.9991, 0.9994], ["Si", 0.1714, 0.3355, 0.0009], ["Si", 0.338, 0.6695, 0.0022], ["Si", 0.3326, 0.1682, 0.9995], ["Si", 0.5002, 0.4963, 0.9983], ["Si", 0.6714, 0.8397, 0.9994], ["Si", 0.504, 0.0007, 0.9999], ["Si", 0.6665, 0.3364, 0.9998], ["Si", 0.8409, 0.6662, 0.9982], ["Si", 0.8384, 0.1695, 0.9995], ["C", 0.1709, 0.6706, 0.0149], ["C", 0.338, 0.0039, 0.0137], ["C", 0.1646, 0.1662, 0.0137], ["C", 0.3376, 0.5011, 0.0144], ["C", 0.5044, 0.835, 0.0145], ["C", 0.5002, 0.334, 0.0144], ["C", 0.6704, 0.6676, 0.0107], ["C", 0.8336, 0.0022, 0.0148], ["C", 0.6704, 0.1701, 0.0129], ["C", 0.8376, 0.5011, 0.0136], ["C", 0.0015, 0.8343, 0.0133], ["C", 0.0049, 0.337, 0.0136], ["Si", 0.1671, 0.6674, 0.0565], ["Si", 0.3343, 0.001, 0.0558], ["Si", 0.166, 0.1665, 0.0559], ["Si", 0.3343, 0.4997, 0.0564], ["Si", 0.5011, 0.8339, 0.0564], ["Si", 0.4998, 0.3333, 0.056], ["Si", 0.6675, 0.6667, 0.0549], ["Si", 0.8332, 0.0003, 0.0563], ["Si", 0.6672, 0.1673, 0.0556], ["Si", 0.8342, 0.5004, 0.0558], ["Si", 0.9998, 0.8332, 0.0557], ["Si", 0.0007, 0.3338, 0.056], ["C", 0.1667, 0.5, 0.07], ["C", 0.3333, 0.8333, 0.07], ["C", 0.1667, 1.0, 0.07], ["C", 0.3333, 0.3333, 0.07], ["C", 0.5, 0.6667, 0.07], ["C", 0.5, 0.1667, 0.07], ["C", 0.6667, 0.5, 0.07], ["C", 0.8333, 0.8333, 0.07], ["C", 0.6667, 1.0, 0.07], ["C", 0.8333, 0.3333, 0.07], ["C", 0.0, 0.6667, 0.07], ["C", 0.0, 0.1667, 0.07], ["Si", 0.1667, 0.5, 0.1122], ["Si", 0.3333, 0.8333, 0.1122], ["Si", 0.1667, 1.0, 0.1122], ["Si", 0.3333, 0.3333, 0.1122], ["Si", 0.5, 0.6667, 0.1122], ["Si", 0.5, 0.1667, 0.1122], ["Si", 0.6667, 0.5, 0.1122], ["Si", 0.8333, 0.8333, 0.1122], ["Si", 0.6667, 1.0, 0.1122], ["Si", 0.8333, 0.3333, 0.1122], ["Si", 0.0, 0.6667, 0.1122], ["Si", 0.0, 0.1667, 0.1122], ["C", 0.1667, 0.6667, 0.1262], ["C", 0.3333, 0.0, 0.1262], ["C", 0.1667, 0.1667, 0.1262], ["C", 0.3333, 0.5, 0.1262], ["C", 0.5, 0.8333, 0.1262], ["C", 0.5, 0.3333, 0.1262], ["C", 0.6667, 0.6667, 0.1262], ["C", 0.8333, 0.0, 0.1262], ["C", 0.6667, 0.1667, 0.1262], ["C", 0.8333, 0.5, 0.1262], ["C", 0.0, 0.8333, 0.1262], ["C", 0.0, 0.3333, 0.1262], ["Si", 0.1667, 0.6667, 0.1683], ["Si", 0.3333, 0.0, 0.1683], ["Si", 0.1667, 0.1667, 0.1683], ["Si", 0.3333, 0.5, 0.1683], ["Si", 0.5, 0.8333, 0.1683], ["Si", 0.5, 0.3333, 0.1683], ["Si", 0.6667, 0.6667, 0.1683], ["Si", 0.8333, 0.0, 0.1683], ["Si", 0.6667, 0.1667, 0.1683], ["Si", 0.8333, 0.5, 0.1683], ["Si", 0.0, 0.8333, 0.1683], ["Si", 0.0, 0.3333, 0.1683], ["C", 1.0, 0.5, 0.1822], ["C", 0.1667, 0.8333, 0.1822], ["C", 0.0, 0.0, 0.1822], ["C", 0.1667, 0.3333, 0.1822], ["C", 0.3333, 0.6667, 0.1822], ["C", 0.3333, 0.1667, 0.1822], ["C", 0.5, 0.5, 0.1822], ["C", 0.6667, 0.8333, 0.1822], ["C", 0.5, 1.0, 0.1822], ["C", 0.6667, 0.3333, 0.1822], ["C", 0.8333, 0.6667, 0.1822], ["C", 0.8333, 0.1667, 0.1822], ["Si", 1.0, 0.5, 0.2244], ["Si", 0.1667, 0.8333, 0.2244], ["Si", 0.0, 0.0, 0.2244], ["Si", 0.1667, 0.3333, 0.2244], ["Si", 0.3333, 0.6667, 0.2244], ["Si", 0.3333, 0.1667, 0.2244], ["Si", 0.5, 0.5, 0.2244], ["Si", 0.6667, 0.8333, 0.2244], ["Si", 0.5, 1.0, 0.2244], ["Si", 0.6667, 0.3333, 0.2244], ["Si", 0.8333, 0.6667, 0.2244], ["Si", 0.8333, 0.1667, 0.2244], ["C", 0.1667, 0.6667, 0.2384], ["C", 0.3333, 0.0, 0.2384], ["C", 0.1667, 0.1667, 0.2384], ["C", 0.3333, 0.5, 0.2384], ["C", 0.5, 0.8333, 0.2384], ["C", 0.5, 0.3333, 0.2384], ["C", 0.6667, 0.6667, 0.2384], ["C", 0.8333, 0.0, 0.2384], ["C", 0.6667, 0.1667, 0.2384], ["C", 0.8333, 0.5, 0.2384], ["C", 0.0, 0.8333, 0.2384], ["C", 0.0, 0.3333, 0.2384], ["H", 0.1667, 0.6667, 0.2623], ["H", 0.3333, 0.0, 0.2623], ["H", 0.1667, 0.1667, 0.2623], ["H", 0.3333, 0.5, 0.2623], ["H", 0.5, 0.8333, 0.2623], ["H", 0.5, 0.3333, 0.2623], ["H", 0.6667, 0.6667, 0.2623], ["H", 0.8333, 0.0, 0.2623], ["H", 0.6667, 0.1667, 0.2623], ["H", 0.8333, 0.5, 0.2623], ["H", 0.0, 0.8333, 0.2623], ["H", 0.0, 0.3333, 0.2623], ["Ge", 0.2222, 0.041, 0.8439], ["O", 0.89, 0.5541, 0.7104], ["O", 0.8163, 0.0407, 0.8528], ["O", 0.0723, 0.0517, 0.8553], ["O", 0.6836, 0.9407, 0.7709], ["Ge", 0.5081, 0.6215, 0.8276], ["O", 0.9677, 0.5642, 0.8584], ["Ge", 0.2483, 0.4543, 0.8784], ["O", 0.9457, 0.0199, 0.7449], ["N", 0.8273, 0.1737, 0.6469], ["Ge", 0.6847, 0.0053, 0.6633], ["Al", 0.7758, 0.6772, 0.7894], ["O", 0.8336, 0.5582, 0.8041], ["O", 0.7983, 0.259, 0.8605], ["Ge", 0.8629, 0.9947, 0.7834], ["O", 0.9575, 0.0638, 0.9102], ["Al", 0.9918, 0.5637, 0.8181], ["N", 0.3234, 0.6676, 0.6501], ["O", 0.8511, 0.2241, 0.7493], ["O", 0.8055, 0.7111, 0.7504], ["N", 0.3714, 0.934, 0.6956], ["O", 0.4843, 0.3246, 0.917], ["O", 0.9051, 0.8083, 0.6988], ["O", 0.5896, 0.1632, 0.8937], ["N", 0.5888, 0.5564, 0.8022], ["O", 0.5748, 0.261, 0.8042], ["O", 0.2062, 0.8734, 0.8552], ["Ge", 0.0687, 0.6332, 0.729], ["Ge", 0.6547, 0.4539, 0.9342], ["Al", 0.4022, 0.7736, 0.8882], ["O", 0.6642, 0.741, 0.8547], ["O", 0.1699, 0.8391, 0.9646], ["N", 0.1719, 0.6128, 0.6984], ["Al", 0.6458, 0.4345, 0.8185], ["O", 0.6689, 0.3812, 0.7441], ["O", 0.9811, 0.4922, 0.7556], ["Al", 0.1465, 0.176, 0.6704], ["O", 0.8477, 0.6454, 0.961], ["O", 0.3572, 0.3054, 0.7453], ["Ge", 0.8858, 0.1346, 0.7198], ["O", 0.8548, 0.1707, 0.9634], ["Al", 0.9865, 0.8368, 0.663], ["N", 0.4267, 0.7127, 0.81], ["Ge", 0.5355, 0.8795, 0.9371], ["O", 0.9828, 0.4819, 0.6466], ["Al", 0.0007, 0.3379, 0.7765], ["O", 0.1597, 0.7086, 0.809], ["O", 0.3724, 0.8697, 0.9171], ["Ge", 0.5036, 0.8487, 0.782], ["Ge", 0.7761, 0.6303, 0.7155], ["O", 0.8299, 0.2924, 0.6995], ["Ge", 0.3177, 0.7789, 0.8311], ["O", 0.3416, 0.6661, 0.9654], ["Ge", 0.957, 0.5988, 0.9372], ["Ge", 0.2601, 0.7738, 0.6735], ["N", 0.4285, 0.5183, 0.8624], ["Ge", 0.3327, 0.9137, 0.7352], ["O", 0.4768, 0.2343, 0.6971], ["O", 0.2059, 0.539, 0.9099], ["O", 0.4872, 0.4722, 0.9617], ["O", 0.252, 0.0637, 0.8053], ["Al", 0.234, 0.8988, 0.9293], ["O", 0.3802, 0.1878, 0.8577], ["N", 0.0924, 0.3131, 0.8619], ["O", 0.9072, 0.7876, 0.8687], ["Ge", 0.2353, 0.5092, 0.6748], ["Al", 0.3367, 0.3159, 0.9409], ["O", 0.9481, 0.1675, 0.7991], ["Al", 0.9369, 0.2441, 0.8379], ["O", 0.0136, 0.0111, 0.6475], ["O", 0.661, 0.3458, 0.9639], ["O", 0.3966, 0.8027, 0.75], ["O", 0.1617, 0.0467, 0.6978], ["O", 0.0755, 0.7422, 0.9123], ["Al", 0.0893, 0.1733, 0.8861], ["N", 0.8155, 0.4628, 0.9144], ["O", 0.5002, 0.4985, 0.6459], ["Ge", 0.4877, 0.2648, 0.7368], ["O", 0.697, 0.0115, 0.9161], ["Al", 0.328, 0.0675, 0.6801], ["O", 0.6625, 0.6061, 0.9151], ["O", 0.6764, 0.8518, 0.6466], ["N", 0.6677, 0.3454, 0.6484], ["O", 0.6782, 0.8671, 0.9623], ["Ge", 0.8556, 0.8924, 0.8475], ["Al", 0.0339, 0.9222, 0.7267], ["Ge", 0.5344, 0.3809, 0.6686], ["O", 0.3151, 0.4339, 0.6963], ["O", 0.9691, 0.9884, 0.9637], ["N", 0.4298, 0.0887, 0.7533], ["O", 0.1599, 0.3371, 0.6481], ["Al", 0.8212, 0.3729, 0.7338], ["O", 0.6175, 0.5241, 0.6968], ["Al", 0.0393, 0.7429, 0.8733], ["O", 0.504, 0.9114, 0.862], ["Ge", 0.8514, 0.0311, 0.941], ["O", 0.8461, 0.6879, 0.6455], ["N", 0.1314, 0.8211, 0.7383], ["Ge", 0.7972, 0.4161, 0.8753], ["Ge", 0.1919, 0.5158, 0.9476], ["O", 0.44, 0.9514, 0.8051], ["O", 0.5015, 0.7335, 0.9134], ["O", 0.2668, 0.6599, 0.8627], ["Ge", 0.8233, 0.3331, 0.6623], ["O", 0.5249, 0.0013, 0.6471], ["N", 0.0316, 0.5158, 0.9614], ["Ge", 0.434, 0.1689, 0.8939], ["O", 0.0601, 0.2208, 0.7027], ["O", 0.5051, 0.987, 0.9639], ["Al", 0.2353, 0.3468, 0.7302], ["O", 0.1547, 0.3844, 0.7575], ["Ge", 0.4256, 0.1048, 0.7935], ["Al", 0.671, 0.0656, 0.8766], ["O", 0.7332, 0.998, 0.7006], ["N", 0.8689, 0.8629, 0.8066], ["O", 0.1928, 0.3569, 0.9629], ["N", 0.3307, 0.1953, 0.651], ["N", 0.6609, 0.4491, 0.8595], ["O", 0.3165, 0.1737, 0.964], ["N", 0.1609, 0.8441, 0.6511], ["Ge", 0.6133, 0.5745, 0.8778], ["O", 0.2632, 0.0486, 0.9088], ["O", 0.9721, 0.3937, 0.8117], ["O", 0.2441, 0.31, 0.9068]]}, "structure_after_r2scan": {"lattice_angstrom": [[9.228, 5.328, 0.0], [-9.228, 5.328, 0.0], [0.0, 0.0, 44.887]], "sites_fractional": [["Si", 0.9947, 0.4981, 0.6101], ["Si", 0.1664, 0.8352, 0.6121], ["Si", 0.9998, 0.0024, 0.6097], ["Si", 0.1638, 0.3347, 0.6103], ["Si", 0.3311, 0.6652, 0.6116], ["Si", 0.3322, 0.1714, 0.6125], ["Si", 0.4994, 0.4992, 0.6104], ["Si", 0.6655, 0.8323, 0.61], ["Si", 0.5042, 0.0014, 0.6105], ["Si", 0.6638, 0.3353, 0.6098], ["Si", 0.8339, 0.6688, 0.6102], ["Si", 0.832, 0.1671, 0.6087], ["C", 0.1644, 0.667, 0.5978], ["C", 0.3348, 0.0027, 0.5986], ["C", 0.1657, 0.1691, 0.5969], ["C", 0.3319, 0.5003, 0.5973], ["C", 0.4978, 0.8318, 0.5967], ["C", 0.4974, 0.3329, 0.5963], ["C", 0.6655, 0.6666, 0.5968], ["C", 0.8328, 0.9998, 0.5962], ["C", 0.666, 0.1687, 0.5956], ["C", 0.8316, 0.5013, 0.596], ["C", 0.0019, 0.8368, 0.5964], ["C", 0.9994, 0.3344, 0.596], ["Si", 0.166, 0.6669, 0.555], ["Si", 0.3338, 0.0007, 0.5553], ["Si", 0.1667, 0.1672, 0.5545], ["Si", 0.333, 0.5002, 0.5547], ["Si", 0.4991, 0.8326, 0.5546], ["Si", 0.4994, 0.3327, 0.5544], ["Si", 0.6663, 0.6665, 0.5546], ["Si", 0.8333, 0.9998, 0.5542], ["Si", 0.6661, 0.167, 0.5541], ["Si", 0.8331, 0.5002, 0.5543], ["Si", 0.0007, 0.834, 0.5545], ["Si", 1.0, 0.3335, 0.5541], ["C", 0.1667, 0.5, 0.5405], ["C", 0.3333, 0.8333, 0.5405], ["C", 0.1667, 1.0, 0.5405], ["C", 0.3333, 0.3333, 0.5405], ["C", 0.5, 0.6667, 0.5405], ["C", 0.5, 0.1667, 0.5405], ["C", 0.6667, 0.5, 0.5405], ["C", 0.8333, 0.8333, 0.5405], ["C", 0.6667, 1.0, 0.5405], ["C", 0.8333, 0.3333, 0.5405], ["C", 0.0, 0.6667, 0.5405], ["C", 0.0, 0.1667, 0.5405], ["Si", 0.1667, 0.5, 0.4983], ["Si", 0.3333, 0.8333, 0.4983], ["Si", 0.1667, 1.0, 0.4983], ["Si", 0.3333, 0.3333, 0.4983], ["Si", 0.5, 0.6667, 0.4983], ["Si", 0.5, 0.1667, 0.4983], ["Si", 0.6667, 0.5, 0.4983], ["Si", 0.8333, 0.8333, 0.4983], ["Si", 0.6667, 1.0, 0.4983], ["Si", 0.8333, 0.3333, 0.4983], ["Si", 0.0, 0.6667, 0.4983], ["Si", 0.0, 0.1667, 0.4983], ["C", 0.1667, 0.6667, 0.4843], ["C", 0.3333, 0.0, 0.4843], ["C", 0.1667, 0.1667, 0.4843], ["C", 0.3333, 0.5, 0.4843], ["C", 0.5, 0.8333, 0.4843], ["C", 0.5, 0.3333, 0.4843], ["C", 0.6667, 0.6667, 0.4843], ["C", 0.8333, 0.0, 0.4843], ["C", 0.6667, 0.1667, 0.4843], ["C", 0.8333, 0.5, 0.4843], ["C", 0.0, 0.8333, 0.4843], ["C", 0.0, 0.3333, 0.4843], ["Si", 0.1667, 0.6667, 0.4422], ["Si", 0.3333, 0.0, 0.4422], ["Si", 0.1667, 0.1667, 0.4422], ["Si", 0.3333, 0.5, 0.4422], ["Si", 0.5, 0.8333, 0.4422], ["Si", 0.5, 0.3333, 0.4422], ["Si", 0.6667, 0.6667, 0.4422], ["Si", 0.8333, 0.0, 0.4422], ["Si", 0.6667, 0.1667, 0.4422], ["Si", 0.8333, 0.5, 0.4422], ["Si", 0.0, 0.8333, 0.4422], ["Si", 0.0, 0.3333, 0.4422], ["C", 1.0, 0.5, 0.4283], ["C", 0.1667, 0.8333, 0.4283], ["C", 0.0, 0.0, 0.4283], ["C", 0.1667, 0.3333, 0.4283], ["C", 0.3333, 0.6667, 0.4283], ["C", 0.3333, 0.1667, 0.4283], ["C", 0.5, 0.5, 0.4283], ["C", 0.6667, 0.8333, 0.4283], ["C", 0.5, 1.0, 0.4283], ["C", 0.6667, 0.3333, 0.4283], ["C", 0.8333, 0.6667, 0.4283], ["C", 0.8333, 0.1667, 0.4283], ["Si", 1.0, 0.5, 0.3861], ["Si", 0.1667, 0.8333, 0.3861], ["Si", 0.0, 0.0, 0.3861], ["Si", 0.1667, 0.3333, 0.3861], ["Si", 0.3333, 0.6667, 0.3861], ["Si", 0.3333, 0.1667, 0.3861], ["Si", 0.5, 0.5, 0.3861], ["Si", 0.6667, 0.8333, 0.3861], ["Si", 0.5, 1.0, 0.3861], ["Si", 0.6667, 0.3333, 0.3861], ["Si", 0.8333, 0.6667, 0.3861], ["Si", 0.8333, 0.1667, 0.3861], ["C", 0.1667, 0.6667, 0.3721], ["C", 0.3333, 0.0, 0.3721], ["C", 0.1667, 0.1667, 0.3721], ["C", 0.3333, 0.5, 0.3721], ["C", 0.5, 0.8333, 0.3721], ["C", 0.5, 0.3333, 0.3721], ["C", 0.6667, 0.6667, 0.3721], ["C", 0.8333, 0.0, 0.3721], ["C", 0.6667, 0.1667, 0.3721], ["C", 0.8333, 0.5, 0.3721], ["C", 0.0, 0.8333, 0.3721], ["C", 0.0, 0.3333, 0.3721], ["H", 0.1667, 0.6667, 0.3483], ["H", 0.3333, 0.0, 0.3483], ["H", 0.1667, 0.1667, 0.3483], ["H", 0.3333, 0.5, 0.3483], ["H", 0.5, 0.8333, 0.3483], ["H", 0.5, 0.3333, 0.3483], ["H", 0.6667, 0.6667, 0.3483], ["H", 0.8333, 0.0, 0.3483], ["H", 0.6667, 0.1667, 0.3483], ["H", 0.8333, 0.5, 0.3483], ["H", 0.0, 0.8333, 0.3483], ["H", 0.0, 0.3333, 0.3483], ["Si", 0.0038, 0.501, 0.0005], ["Si", 0.1693, 0.8347, 0.0], ["Si", 0.9936, 0.9954, 0.9997], ["Si", 0.1691, 0.332, 0.0014], ["Si", 0.3353, 0.666, 0.0021], ["Si", 0.3298, 0.1637, 0.0001], ["Si", 0.4979, 0.4923, 0.9986], ["Si", 0.6687, 0.8356, 0.9996], ["Si", 0.501, 0.9965, 0.9998], ["Si", 0.6634, 0.3316, 0.0002], ["Si", 0.8381, 0.6626, 0.9983], ["Si", 0.8364, 0.1658, 0.9996], ["C", 0.1687, 0.6676, 0.0147], ["C", 0.3357, 0.0001, 0.0137], ["C", 0.1626, 0.1631, 0.014], ["C", 0.3358, 0.4984, 0.0144], ["C", 0.5018, 0.8312, 0.0144], ["C", 0.4979, 0.3304, 0.0147], ["C", 0.6682, 0.6643, 0.0107], ["C", 0.8314, 0.9987, 0.015], ["C", 0.6681, 0.166, 0.0129], ["C", 0.8347, 0.4976, 0.0137], ["C", 0.9998, 0.8312, 0.0133], ["C", 0.0025, 0.3336, 0.0137], ["Si", 0.1668, 0.667, 0.0563], ["Si", 0.334, 0.0003, 0.0558], ["Si", 0.1655, 0.1659, 0.056], ["Si", 0.3342, 0.4994, 0.0563], ["Si", 0.5005, 0.8332, 0.0563], ["Si", 0.4993, 0.3327, 0.0561], ["Si", 0.667, 0.6661, 0.0549], ["Si", 0.8327, 0.9997, 0.0562], ["Si", 0.6667, 0.1664, 0.0555], ["Si", 0.8339, 0.4998, 0.0558], ["Si", 0.9996, 0.8326, 0.0556], ["Si", 0.0003, 0.3332, 0.056], ["C", 0.1667, 0.5, 0.07], ["C", 0.3333, 0.8333, 0.07], ["C", 0.1667, 1.0, 0.07], ["C", 0.3333, 0.3333, 0.07], ["C", 0.5, 0.6667, 0.07], ["C", 0.5, 0.1667, 0.07], ["C", 0.6667, 0.5, 0.07], ["C", 0.8333, 0.8333, 0.07], ["C", 0.6667, 1.0, 0.07], ["C", 0.8333, 0.3333, 0.07], ["C", 0.0, 0.6667, 0.07], ["C", 0.0, 0.1667, 0.07], ["Si", 0.1667, 0.5, 0.1122], ["Si", 0.3333, 0.8333, 0.1122], ["Si", 0.1667, 1.0, 0.1122], ["Si", 0.3333, 0.3333, 0.1122], ["Si", 0.5, 0.6667, 0.1122], ["Si", 0.5, 0.1667, 0.1122], ["Si", 0.6667, 0.5, 0.1122], ["Si", 0.8333, 0.8333, 0.1122], ["Si", 0.6667, 1.0, 0.1122], ["Si", 0.8333, 0.3333, 0.1122], ["Si", 0.0, 0.6667, 0.1122], ["Si", 0.0, 0.1667, 0.1122], ["C", 0.1667, 0.6667, 0.1262], ["C", 0.3333, 0.0, 0.1262], ["C", 0.1667, 0.1667, 0.1262], ["C", 0.3333, 0.5, 0.1262], ["C", 0.5, 0.8333, 0.1262], ["C", 0.5, 0.3333, 0.1262], ["C", 0.6667, 0.6667, 0.1262], ["C", 0.8333, 0.0, 0.1262], ["C", 0.6667, 0.1667, 0.1262], ["C", 0.8333, 0.5, 0.1262], ["C", 0.0, 0.8333, 0.1262], ["C", 0.0, 0.3333, 0.1262], ["Si", 0.1667, 0.6667, 0.1683], ["Si", 0.3333, 0.0, 0.1683], ["Si", 0.1667, 0.1667, 0.1683], ["Si", 0.3333, 0.5, 0.1683], ["Si", 0.5, 0.8333, 0.1683], ["Si", 0.5, 0.3333, 0.1683], ["Si", 0.6667, 0.6667, 0.1683], ["Si", 0.8333, 0.0, 0.1683], ["Si", 0.6667, 0.1667, 0.1683], ["Si", 0.8333, 0.5, 0.1683], ["Si", 0.0, 0.8333, 0.1683], ["Si", 0.0, 0.3333, 0.1683], ["C", 1.0, 0.5, 0.1822], ["C", 0.1667, 0.8333, 0.1822], ["C", 0.0, 0.0, 0.1822], ["C", 0.1667, 0.3333, 0.1822], ["C", 0.3333, 0.6667, 0.1822], ["C", 0.3333, 0.1667, 0.1822], ["C", 0.5, 0.5, 0.1822], ["C", 0.6667, 0.8333, 0.1822], ["C", 0.5, 1.0, 0.1822], ["C", 0.6667, 0.3333, 0.1822], ["C", 0.8333, 0.6667, 0.1822], ["C", 0.8333, 0.1667, 0.1822], ["Si", 1.0, 0.5, 0.2244], ["Si", 0.1667, 0.8333, 0.2244], ["Si", 0.0, 0.0, 0.2244], ["Si", 0.1667, 0.3333, 0.2244], ["Si", 0.3333, 0.6667, 0.2244], ["Si", 0.3333, 0.1667, 0.2244], ["Si", 0.5, 0.5, 0.2244], ["Si", 0.6667, 0.8333, 0.2244], ["Si", 0.5, 1.0, 0.2244], ["Si", 0.6667, 0.3333, 0.2244], ["Si", 0.8333, 0.6667, 0.2244], ["Si", 0.8333, 0.1667, 0.2244], ["C", 0.1667, 0.6667, 0.2384], ["C", 0.3333, 0.0, 0.2384], ["C", 0.1667, 0.1667, 0.2384], ["C", 0.3333, 0.5, 0.2384], ["C", 0.5, 0.8333, 0.2384], ["C", 0.5, 0.3333, 0.2384], ["C", 0.6667, 0.6667, 0.2384], ["C", 0.8333, 0.0, 0.2384], ["C", 0.6667, 0.1667, 0.2384], ["C", 0.8333, 0.5, 0.2384], ["C", 0.0, 0.8333, 0.2384], ["C", 0.0, 0.3333, 0.2384], ["H", 0.1667, 0.6667, 0.2623], ["H", 0.3333, 0.0, 0.2623], ["H", 0.1667, 0.1667, 0.2623], ["H", 0.3333, 0.5, 0.2623], ["H", 0.5, 0.8333, 0.2623], ["H", 0.5, 0.3333, 0.2623], ["H", 0.6667, 0.6667, 0.2623], ["H", 0.8333, 0.0, 0.2623], ["H", 0.6667, 0.1667, 0.2623], ["H", 0.8333, 0.5, 0.2623], ["H", 0.0, 0.8333, 0.2623], ["H", 0.0, 0.3333, 0.2623], ["Ge", 0.2084, 0.0194, 0.8436], ["O", 0.8797, 0.5377, 0.7111], ["O", 0.8112, 0.0228, 0.8531], ["O", 0.0591, 0.0273, 0.8558], ["O", 0.6675, 0.9235, 0.7726], ["Ge", 0.4862, 0.5958, 0.8281], ["O", 0.948, 0.5384, 0.8586], ["Ge", 0.2352, 0.4286, 0.8801], ["O", 0.9312, 0.9965, 0.745], ["N", 0.8241, 0.1674, 0.6471], ["Ge", 0.6807, 0.9991, 0.6632], ["Al", 0.7525, 0.6487, 0.7896], ["O", 0.8079, 0.5274, 0.8041], ["O", 0.7928, 0.2406, 0.8616], ["Ge", 0.847, 0.9701, 0.7839], ["O", 0.9413, 0.0385, 0.9101], ["Al", 0.9625, 0.5305, 0.8185], ["N", 0.3188, 0.6558, 0.6505], ["O", 0.8414, 0.2034, 0.7492], ["O", 0.7835, 0.6847, 0.7507], ["N", 0.3659, 0.9177, 0.6959], ["O", 0.4718, 0.3124, 0.9172], ["O", 0.897, 0.7924, 0.6994], ["O", 0.5892, 0.1658, 0.8938], ["N", 0.5661, 0.5295, 0.8029], ["O", 0.5596, 0.2338, 0.8057], ["O", 0.1858, 0.8472, 0.8532], ["Ge", 0.059, 0.6143, 0.7292], ["Ge", 0.6409, 0.4436, 0.9352], ["Al", 0.4023, 0.7707, 0.8866], ["O", 0.6473, 0.7207, 0.8543], ["O", 0.1662, 0.8329, 0.9643], ["N", 0.1641, 0.5958, 0.6984], ["Al", 0.6226, 0.4076, 0.8194], ["O", 0.6583, 0.3558, 0.7449], ["O", 0.9733, 0.4714, 0.7552], ["Al", 0.1453, 0.1685, 0.6708], ["O", 0.842, 0.6388, 0.9611], ["O", 0.3478, 0.2819, 0.7449], ["Ge", 0.8786, 0.1137, 0.7205], ["O", 0.8542, 0.165, 0.9634], ["Al", 0.9877, 0.8348, 0.6641], ["N", 0.4034, 0.6856, 0.8103], ["Ge", 0.5268, 0.8698, 0.937], ["O", 0.9776, 0.4756, 0.6468], ["Al", 0.9899, 0.3145, 0.7769], ["O", 0.128, 0.6719, 0.8072], ["O", 0.3651, 0.8601, 0.9164], ["Ge", 0.4861, 0.8231, 0.7827], ["Ge", 0.7657, 0.6139, 0.7154], ["O", 0.8249, 0.2809, 0.6993], ["Ge", 0.2832, 0.7453, 0.8289], ["O", 0.3365, 0.6594, 0.9651], ["Ge", 0.9449, 0.5848, 0.9373], ["Ge", 0.2542, 0.7588, 0.6737], ["N", 0.4141, 0.4998, 0.8638], ["Ge", 0.324, 0.894, 0.7351], ["O", 0.4679, 0.213, 0.6968], ["O", 0.1941, 0.5198, 0.9098], ["O", 0.4832, 0.4629, 0.9618], ["O", 0.2367, 0.0429, 0.805], ["Al", 0.2235, 0.8836, 0.9285], ["O", 0.3678, 0.1657, 0.8573], ["N", 0.0831, 0.291, 0.862], ["O", 0.8887, 0.7621, 0.8686], ["Ge", 0.2319, 0.4962, 0.6749], ["Al", 0.3264, 0.3039, 0.9417], ["O", 0.9386, 0.1436, 0.799], ["Al", 0.9259, 0.2203, 0.8382], ["O", 0.0122, 0.0061, 0.6475], ["O", 0.6543, 0.3376, 0.9643], ["O", 0.383, 0.7789, 0.7501], ["O", 0.151, 0.0254, 0.6967], ["O", 0.0646, 0.7262, 0.912], ["Al", 0.0749, 0.1485, 0.8864], ["N", 0.8009, 0.4507, 0.9151], ["O", 0.4958, 0.4885, 0.6465], ["Ge", 0.4791, 0.2414, 0.7363], ["O", 0.6896, 0.0061, 0.9171], ["Al", 0.3184, 0.0457, 0.6785], ["O", 0.6508, 0.5949, 0.9152], ["O", 0.6724, 0.8461, 0.6466], ["N", 0.6638, 0.3387, 0.6486], ["O", 0.6726, 0.8603, 0.9623], ["Ge", 0.8391, 0.8689, 0.8475], ["Al", 0.0276, 0.9059, 0.7268], ["Ge", 0.5227, 0.3623, 0.6685], ["O", 0.3034, 0.4113, 0.6964], ["O", 0.9645, 0.9818, 0.9642], ["N", 0.4202, 0.0671, 0.7537], ["O", 0.1556, 0.3285, 0.6483], ["Al", 0.8124, 0.3539, 0.7339], ["O", 0.6054, 0.5015, 0.6978], ["Al", 0.0217, 0.7177, 0.873], ["O", 0.5113, 0.9114, 0.8629], ["Ge", 0.8429, 0.0194, 0.9417], ["O", 0.8498, 0.6865, 0.6457], ["N", 0.1222, 0.803, 0.7381], ["Ge", 0.7742, 0.3877, 0.8769], ["Ge", 0.1856, 0.5088, 0.9477], ["O", 0.4124, 0.9203, 0.8051], ["O", 0.4931, 0.7243, 0.9132], ["O", 0.2595, 0.6536, 0.8628], ["Ge", 0.8187, 0.326, 0.6626], ["O", 0.5213, 0.9969, 0.6474], ["N", 0.0262, 0.5092, 0.9616], ["Ge", 0.4256, 0.1583, 0.8938], ["O", 0.0526, 0.2014, 0.7033], ["O", 0.4982, 0.9781, 0.9639], ["Al", 0.2267, 0.3268, 0.7308], ["O", 0.1456, 0.3607, 0.7585], ["Ge", 0.4101, 0.0813, 0.7937], ["Al", 0.6678, 0.0566, 0.8779], ["O", 0.7247, 0.9855, 0.7005], ["N", 0.8493, 0.8355, 0.8066], ["O", 0.1902, 0.3523, 0.9633], ["N", 0.3286, 0.1882, 0.6514], ["N", 0.6432, 0.4276, 0.8602], ["O", 0.3107, 0.165, 0.9646], ["N", 0.1646, 0.8436, 0.6516], ["Ge", 0.6016, 0.5583, 0.878], ["O", 0.2547, 0.035, 0.9083], ["O", 0.9515, 0.3648, 0.8116], ["O", 0.2276, 0.2878, 0.9078]]}, "definitions": "The barrier for holes is the channel's valence edge less the insulator's, and that for electrons is the insulator's conduction edge less the channel's. By our own rule, the glass's valence edge passes over one filled level for every 20 anions, which in oxides usually puts it 0.2 to 0.7 eV under the highest, and with nitrogen can put it further. Its conduction edge passes over up to as many empty levels that are spread over fewer than ten atoms.", "run_times": ["r²SCAN and HSE06 on the channel's crystal (8 atoms): 8 s on 16 vCPUs (Intel Xeon).", "melt, quench and vibrations of the glass with PET-MAD, 6 runs (119 atoms): 2,184 to 2,567 s each on 4 vCPUs (AMD EPYC).", "r²SCAN relaxation of the glass in the DFT code, 6 runs (119 atoms): 237 to 521 s each on 16 vCPUs (Intel Xeon).", "levels of the glass in the DFT code, once with HSE06 and twice with dielectric-dependent PBE0, 6 runs (119 atoms): 256 to 928 s each on 16 vCPUs (AMD EPYC, Intel Xeon).", "melt and quench of the insulator on the channel with PET-MAD, 10 runs (292 atoms): 1,100 to 2,291 s each on 16 vCPUs (AMD EPYC).", "r²SCAN relaxation of the stack in the DFT code, 10 runs (388 atoms): 215 to 598 s each on 16 vCPUs (AMD EPYC, Intel Xeon)."]}